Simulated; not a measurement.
{"formula": "MgSb2F12", "space_group": "C2", "property": "electronic permittivity and Born charges", "method": {"name": "HSE06 perturbation theory, with the ions held, on the structure from r²SCAN+rVV10", "program": "dft", "known_error": "In our tests of HSE06 on 19 crystals without moments, the electronic permittivity was typically 2% from the measured one, and at worst 35% too low."}, "notes": ["The indices and the reflectance, at normal incidence, hold well below the gap and above the vibrations, and the polarisability is by Clausius and Mossotti's relation. A single permittivity is a mean over directions, and the single index and the reflectance follow from the mean electronic permittivity. The principal indices are listed lowest first, and the birefringence is their spread.", "Tensors have x along a and y in the plane of a and b, and a Born tensor is that of the atom at its site's listed position, with a row for each direction of the field. An element's sites are numbered in the structure's order.", "The structure's stability wasn't tested in HSE06.", "The values leave out spin–orbit coupling.", "The remaining notes are on the crystal's structure and ground state.", "The gap of a halide in r²SCAN+rVV10 is typically 25 to 35% too narrow, by our tests."], "caution": "The crystal's structure or ground state is in some doubt; see the notes after the results.", "values": {"electronic_permittivity": 2.08, "refractive_index": 1.44, "principal_refractive_indices": [1.437, 1.444, 1.444], "birefringence": 0.007, "reflectance_below_the_gap": 0.033, "electronic_polarisability_Å3_per_formula_unit": 11.9, "electronic_permittivity_tensor": [[2.09, 0, 0], [0, 2.09, 0], [0, 0, 2.07]], "born_charges_e": [{"site": "Mg", "mean": 2.24, "tensor": [[2.19, 0, 0], [0, 2.19, 0], [0, 0, 2.34]]}, {"site": "Sb", "mean": 4.17, "tensor": [[4.2, 0.06, -0.05], [-0.05, 4.18, 0], [-0.03, 0, 4.12]]}, {"site": "F1", "mean": -0.99, "tensor": [[-0.72, -0.12, -0.1], [-0.08, -1.2, -0.42], [-0.07, -0.42, -1.05]]}, {"site": "F2", "mean": -0.99, "tensor": [[-1.0, 0.24, -0.32], [0.28, -0.92, 0.3], [-0.33, 0.27, -1.04]]}, {"site": "F3", "mean": -0.99, "tensor": [[-1.17, -0.18, 0.42], [-0.14, -0.75, 0.12], [0.4, 0.15, -1.04]]}, {"site": "F4", "mean": -0.79, "tensor": [[-0.99, 0, 0.19], [-0.01, -0.61, 0.01], [0.19, 0.01, -0.78]]}, {"site": "F5", "mean": -0.77, "tensor": [[-0.71, 0.17, -0.08], [0.15, -0.9, 0.12], [-0.08, 0.14, -0.69]]}, {"site": "F6", "mean": -0.77, "tensor": [[-0.71, -0.16, -0.06], [-0.16, -0.9, -0.13], [-0.07, -0.14, -0.69]]}]}, "structure": {"cell": {"a": 4.894, "b": 8.456, "c": 9.285, "beta": 100.61}, "sites": [["Mg", "2a", 0, 0, 0], ["Sb", "4c", 0.0932, 0.6668, 0.2653], ["F", "4c", 0.0931, 0.8254, 0.8723], ["F", "4c", 0.1255, 0.5188, 0.872], ["F", "4c", 0.1487, 0.1558, 0.8724], ["F", "4c", 0.1986, 0.6712, 0.6326], ["F", "4c", 0.202, 0.3289, 0.6339], ["F", "4c", 0.2149, 0.0009, 0.6329]], "relaxed_in": "r²SCAN+rVV10", "starting_structure": "a guess, made by putting other elements into another crystal's structure, and relaxing or resizing it with learned potentials"}, "ground_state": {"method": "r²SCAN+rVV10", "program": "dft", "energy_above_hull_meV_per_atom": 9, "magnetic_order": "none"}, "notes_on_the_results": {"notes": ["Light that passes straight through the layers has indices of 1.444 and 1.444, which differ by 0.000.", "The remaining notes are on the crystal's structure and ground state.", "The crystal's relaxation began in space group P1 with 15 atoms in the primitive cell, and ended within 0.03 Å of the higher symmetry of space group C2.", "The crystal lies 9 meV per atom above another structure of this formula, one built by analogy with a form of MnSb₂F₁₂, in space group P-1."]}, "run_times": {"this_property": ["HSE06 single point (15 atoms, 18 k-points): 20 s on 16 vCPUs (Intel Xeon).", "HSE06 DFPT permittivity and Born charges with their ground state (15 atoms, 18 k-points, further k-points of its own for the field's response): 1.8 min on 16 vCPUs (Intel Xeon).", "Together these used 35 vCPU-minutes."]}}